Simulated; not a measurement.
{"formula": "Mn2Sn", "space_group": "P6_3/mmc", "property": "orbital make-up of the electronic states", "method": {"name": "r²SCAN, with Löwdin's projections of the states", "program": "our DFT code", "known_error": "In our tests on 61 crystals, our DFT code and VASP agreed within 0.05 eV on a centre and 1 point on a share nine times in ten, but another choice of orbitals often changes a share by 10 to 60% of itself, and typically moves a centre by 0.1 eV, or by 0.3 for an early metal's d and 0.7 for a metal's p."}, "notes": ["Our DFT code projects the states on free atoms' orbitals, made orthogonal by Löwdin's method, and our own script averages over energy, so counts and shares are approximate.", "A shell's centre is the mean energy of the middle 80% of its filled states, over all its element's atoms, and its marks are the means around their 10% and 90% points. Its count includes its share of the bonds, so a formally empty shell has one too.", "Energies are from the Fermi level, and states are counted down to −12 eV, or −17 for Sn 5s and Sn 5p. A shell may have gaps between its marks, so its centre is a mean and needn't be a level. Weight in a distant band can pull a mark far out, and the centre too.", "Densities of states are of both spins, and are converged to about 5%, except beside narrow peaks and in dips. Those at the Fermi level are averaged over about 0.1 eV, so beside a steep edge they take in its tail.", "The rest of the states lies in shells that aren't named, such as most elements' outer s, or in no orbital, as between the atoms. Most metals' empty p shells aren't projected on, so their neighbours' counts and shares take in part of that weight.", "These states are calculated without spin–orbit coupling, which would split Sn 5p.", "The remaining notes are on the crystal's structure and ground state.", "r²SCAN can give a metal moments that are too large, or that the real one lacks, and can choose the wrong order.", "r²SCAN's large moments on Mn made several metals' volumes over 5% too large in our tests."], "caution": "The crystal's structure or ground state is in some doubt; see the notes after the results.", "structure": {"cell": {"a": 4.675, "c": 5.625}, "sites": [["Mn", "2a", 0, 0, 0], ["Mn", "2c", "1/3", "2/3", 0.25], ["Sn", "2d", "1/3", "2/3", 0.75]], "relaxed_in": "r²SCAN", "starting_structure": "a calculated one from the Alexandria database"}, "values": {"filled_shells": {"Mn 3d": {"electrons_per_atom": 5.6, "centre_eV": -3.26, "lower_mark_eV": -4.6, "upper_mark_eV": -1.3}, "Sn 5s": {"electrons_per_atom": 1.6, "centre_eV": -8.22, "lower_mark_eV": -9.9, "upper_mark_eV": -3.3}, "Sn 5p": {"electrons_per_atom": 3.5, "centre_eV": -3.5, "lower_mark_eV": -6.1, "upper_mark_eV": -0.9}}, "states_at_the_fermi_level_per_eV_per_atom": 0.51, "mean_states_per_eV_per_atom_in_ranges_from_the_fermi_level": {"−1.5 to 0 eV": 0.51, "−0.3 to 0 eV": 0.4, "0 to 0.3 eV": 0.59, "0 to 1.5 eV": 0.83}, "shares_at_the_fermi_level_percent": {"Mn 3d": 70, "Sn 5p": 14, "Sn 5s": 1, "the rest": 15}, "states_at_the_fermi_level_per_eV_per_atom_of_its_element": {"Mn 3d": 0.53, "Sn 5s": 0.016, "Sn 5p": 0.21}}, "ground_state": {"method": "r²SCAN", "program": "our DFT code", "energy_above_hull_meV_per_atom": 45, "magnetic_order": "antiferromagnetic"}, "notes_on_the_results": {"notes": ["Within 1.5 eV of the Fermi level the density of states, per eV and atom and averaged over about 0.1 eV, is highest (1.18) at +1.20 eV. Within 1.5 eV of the Fermi level it is lowest (0.37) at −0.15 eV.", "The remaining notes are on the crystal's structure and ground state.", "In its magnetic order, a distortion shifts atoms by up to 0.02 Å, which is averaged out in the structure that is given."]}, "run_times": {"this_property": ["Our DFT code, r²SCAN single point with density of states (12 atoms, 280 k-points, 1,344-point k-mesh for the density of states, spin-polarised): 33 s on 16 vCPUs (AMD EPYC)."]}}